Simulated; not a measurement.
{"formula": "CsAgCl2", "space_group": "Cmcm", "property": "point defect", "of": {"defect": "Cs vacancy"}, "method": {"name": "HSE06 supercell at one k-point, with the atoms held where r²SCAN+rVV10 left them after a search in PBEsol, and corrected for its size", "program": "VASP 6.6.1, with our DFT code for the band gap and the permittivities, and pydefect 0.10.1 for the correction", "known_error": "This sort of defect wasn't checked systematically, but donors' levels deeper than 0.1 eV were 0.3 eV from measured ones on average, and anion vacancies' 0.5 eV; it binds localised holes less deeply than our study in r²SCAN, by up to 2 eV in the widest gaps."}, "notes": ["Charges from +1 to −1 were calculated, in a supercell of 48 atoms whose images lie 11.2 Å apart. There, at one mean-value k-point, away from Γ, VASP relaxed five defect structures with PBEsol, and then, with r²SCAN+rVV10, the best at each charge that the defect held. A relaxation stops, often at its first step in the second functional, once it is predicted to gain under 4 meV more in the first or 8 meV in the second, and that gain is counted. One that runs out of steps may have up to 50 meV left. The size correction (after Kumagai and Oba) uses a static permittivity of 6.0 to 9.3 by axis.", "The remaining notes are on the crystal's structure and ground state.", "r²SCAN+rVV10 puts Cu's and Ag's filled d levels too high, so such a compound's gap is typically 1 to 2 eV too narrow, and can close."], "caution": "Some of these results are doubtful; see the notes after them.", "structure": {"cell": {"a": 4.348, "b": 19.109, "c": 5.576}, "sites": [["Cs", "4c", 0, 0.0838, 0.25], ["Ag", "4c", 0, 0.3007, 0.25], ["Cl", "4c", 0, 0.4325, 0.25], ["Cl", "4c", 0, 0.724, 0.25]], "relaxed_in": "r²SCAN+rVV10", "starting_structure": "a measured one from the Crystallography Open Database"}, "values": {"host_band_gap_eV": 3.79, "stable_charges": [0, -1], "further_charges_may_be_stable": true, "transition_levels": [{"charges": "0/-1", "above_valence_band_eV": null, "below_conduction_band_eV": null}]}, "ground_state": {"method": "r²SCAN+rVV10", "program": "our DFT code", "energy_above_hull_meV_per_atom": 0, "magnetic_order": "none"}, "notes_on_the_results": {"notes": ["VASP then ran HSE06 on two of the defect's structures and on the perfect cell, with the atoms held. Those are the states that were stable in r²SCAN or might become so, and the hybrid hasn't tested any other charge. The valence-band top is the perfect cell's highest level, moved by r²SCAN's step from its k-point to the true top, and the gap of 3.8 eV is HSE06's by our DFT code.", "As the Fermi level rises through the gap, the defect's charge goes from 0 to −1. (0/−1) isn't settled: at a charge of 0, the study in r²SCAN, with self-interaction taken out, traps its hole, and the hybrid binds it less than that study does, and by under 0.6 eV if at all, on a structure from that study. It isn't known whether the defect can turn positive.", "Counting from the valence-band top, the study from r²SCAN+rVV10's energies, in the same gap, has (0/−1) at 0.93 eV. That study's energy at a charge of 0 isn't plain r²SCAN's, whose self-interaction tends to spread a carrier. The trapped hole's energy is taken from its orbital, as calculated in the same structure without that carrier.", "At a charge of −1, its 8 nearest Cl (at first 3.45 to 3.62 Å away) move about 0.1 Å outwards, and its 5 nearest Ag (at first 4.16 Å away) move about 0.05 Å inwards.", "With self-interaction taken out, the study in r²SCAN traps a hole 0.93 eV from the valence-band top, at a charge of 0. Methods can differ by half an eV or more on such a carrier, even on one structure.", "These further numbers aren't settled. A state at a charge of 0 isn't counted, since a carrier is bound less than in r²SCAN with its self-interaction taken out. If it is counted, then by HSE06's own states, at 0 and −1, (0/−1) lies 0.30 eV above the valence-band top.", "No starting structure put a second hole into the first one's distortion, so a state with two may lie lower than any here, which would deepen its level or add one.", "HSE06 often makes so wide a gap too narrow, by a few tenths of an eV or, in the widest, by over 2 eV, so levels may lie further from one edge or both than is given, and one just inside the true gap may be missed."]}, "run_times": {"this_property": ["Our DFT code, r²SCAN single point, 2 runs (8 atoms): 7 s (40 k-points) and 11 s (160 k-points) on 4 vCPUs (AMD EPYC).", "Our DFT code, r²SCAN single point with band energies, 4 runs (8 atoms, 40 k-points): from 6 s (bands at 10 k-points) to 14 s (bands at 76 k-points) on 4 vCPUs (AMD EPYC), summing to 37 s.", "Our DFT code, HSE06 single point with band energies (8 atoms, 48 k-points, bands at 1 k-point): 39 s on 16 vCPUs (Intel Xeon).", "Our DFT code, r²SCAN single point with band energies (8 atoms, 100 k-points, bands at 4 k-points): 12 s on 4 vCPUs (Intel Xeon).", "Our DFT code, r²SCAN DFPT Γ-point phonons, permittivity and Born charges with their ground state (8 atoms, 40 k-points, further k-points of its own for the field's response): 38 s on 16 vCPUs (Intel Xeon).", "pydefect, finite-size charge corrections, 14 runs: 2 to 4 s each on 4 vCPUs, summing to 36 s.", "Its runs, timed or not, include those on the perfect crystal, and the semilocal search for the defect's structures."]}}